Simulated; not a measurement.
{"formula": "CuHf2S4", "space_group": "Fd-3m", "property": "relaxed structure and formation energy", "method": {"name": "r²SCAN", "program": "dft", "known_error": "On compounds other than oxides and halides in our tests, it missed measured formation enthalpies by 0.06 eV per atom and volumes by 1.6% on average. Its competing phases and elements may have used any of our builds. Put on one zero, their energies agreed within 0.13 meV per atom in nine of ten, but about one magnetic run in fifty ended in another state."}, "notes": ["A learned potential took the relaxation's first steps, and DFT finished it. No distortion of lower symmetry was looked for, except any that an order of spins or orbitals brings, so the crystal may be unstable against one.", "The values with spin–orbit coupling rest on a further run, with no atom moved. All the others leave it out.", "The hull is built from a list of measured and predicted phases of these elements, in the same method. Most of those were relaxed by a learned potential and then loosely by DFT, which in a few left the potential's cell as it was.", "In our tests the cohesive energies of 22 transition metals missed by 0.4 eV per atom on average, and a compound carries its elements' errors in proportion.", "The states at the Fermi level are averaged over about 0.1 eV.", "The formation energy is relative to fcc Cu, hcp Hf and orthorhombic S₈.", "Our list of phases has no other structure of this formula, so none was compared."], "values": {"formation_energy_eV_per_atom": -1.513, "energy_above_hull_meV_per_atom": 34, "cohesive_energy_eV_per_atom": 5.58, "band_gap_eV": 0.0, "states_at_fermi_level_per_eV_per_atom": 0.35, "unenhanced_sommerfeld_coefficient_mJ_per_K2_per_mol_of_atoms": 0.83, "density_g_per_cm3": 6.63, "volume_Å3_per_atom": 19.63, "magnetic_order": "none", "formation_energy_with_spin_orbit_eV_per_atom": -1.51, "band_gap_with_spin_orbit_eV": 0.0, "states_at_fermi_level_with_spin_orbit_per_eV_per_atom": 0.36, "dimensions_of_bonding": 3, "is_polar": false, "nearest_neighbours_Å": {"Cu–S": 2.27, "Hf–S": 2.56}, "neighbours": {"Cu": "4 S at 2.27 Å [CuS₄ tetrahedron]", "Hf": "6 S at 2.56 Å [HfS₆ octahedron]", "S": "1 Cu at 2.27 Å and 3 Hf at 2.56 Å"}, "shortest_distances_of_other_pairs_Å": {"Hf–Hf": 3.65}, "lowest_mixture_of_other_formulas": [{"formula": "HfS2", "space_group": "P-3m1", "share_of_atoms": 0.857, "formation_energy_eV_per_atom": -1.804, "structure_is_from": "the Materials Project"}, {"formula": "Cu", "share_of_atoms": 0.143}], "energy_above_that_mixture_meV_per_atom": 34}, "structure": {"origin_choice": 2, "cell": {"a": 10.321}, "sites": [["Cu", "8a", 0.125, 0.125, 0.125], ["Hf", "16d", 0.5, 0.5, 0.5], ["S", "32e", 0.2522, 0.2522, 0.2522]], "relaxed_in": "r²SCAN", "before_relaxation": {"source": "a calculated one from the Alexandria database", "space_group": "Fd-3m", "origin_choice": 2, "cell": {"a": 10.359}, "sites": [["Cu", "8a", 0.125, 0.125, 0.125], ["Hf", "16d", 0.5, 0.5, 0.5], ["S", "32e", 0.2524, 0.2524, 0.2524]]}}, "notes_on_the_results": {"notes": ["Through its 4 S, Cu shares corners with 12 Hf. Through its 6 S, Hf shares edges with 6 Hf, and corners with 6 Cu.", "The relaxed crystal is itself among the listed phases, one built by analogy with a form of CuZr₂S₄.", "No lower state came from starting with parallel or opposed spins."]}, "run_times": {"relaxation_and_ground_state": ["The learned potential PET-MAD, first guess at the structure, which DFT may not use (14 atoms): 14 s on 4 vCPUs (AMD EPYC).", "r²SCAN single point, 7 runs (14 atoms): from 5 s (5×5×5 k-mesh, light settings) to 12 s (5×5×5 k-mesh, spin-polarised, light settings) on 4 vCPUs (AMD EPYC), summing to 66 s.", "r²SCAN single point, 3 runs (spin-polarised, light settings): from 9 s (14 atoms, 5×5×5 k-mesh) to 93 s (28 atoms, 64 k-points) on 16 vCPUs (AMD EPYC), summing to 2.8 min.", "r²SCAN relaxation (14 atoms, 5×5×5 k-mesh, 5 steps): 11 s on 4 vCPUs (AMD EPYC).", "r²SCAN single point with band energies (14 atoms, 6×6×6 k-mesh, bands at 47 k-points): 9 s on 16 vCPUs (AMD EPYC).", "r²SCAN single point with density of states (14 atoms, 4×4×4 k-mesh, 8×8×8 k-mesh for the density of states): 12 s on 4 vCPUs (AMD EPYC).", "r²SCAN+SOC single point with density of states (14 atoms, 4×4×4 k-mesh, 8×8×8 k-mesh for the density of states): 15 s on 16 vCPUs (AMD EPYC).", "Together these used 58 vCPU-minutes."]}}